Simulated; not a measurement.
{"step": "cyclo[CCCHCHCHCH]* → cyclo[CCCCHCHCH]* + H*", "face": "Ti₅Si₃(0001)", "about": "Part of a network of reactions for the thermal atomic layer deposition of Ti5Si3 on itself. The slab was cut from the crystal at rev-vdW-DF2's lattice (a = 7.444, c = 5.105 Å), and is 7.7 Å thick, with its lowest 53% of atoms held and Si and Ti outermost. In rev-vdW-DF2 it had the lowest surface energy of 13 endings of 3 low-index faces that aren't polar, each in its smallest cell, at chemical potentials midway between those of the film's equilibria with its two neighbouring solids. It's a magnet in rev-vdW-DF2, with up to 0.3 μB on an atom, and the learned potentials that proposed its structures take no spin. In rev-vdW-DF2's tests of this slab with Cl, CO and an adatom, a finer k-mesh than the energies' moved an energy of adsorption by up to 0.005 eV (0.2%), and more held layers by 0.08 eV (3.8%), where the percentages are of those energies' mean size. The moments lie in the slab's held underside, and the calculated crystal has none. They vary by a few μB a cell with the method and the k-mesh, at little cost in energy. r²SCAN+rVV10 would make the clean slab a stronger magnet, and 10 meV an atom lower than without spin, but that state isn't used.", "method": "Plane-wave PAW DFT in our DFT code. rev-vdW-DF2 made the structures and vibrations, from starts that learned potentials proposed, and r²SCAN+rVV10, optB88-vdW and RPBE are single points on those structures. optB88-vdW is close kin to rev-vdW-DF2, so their agreement shows little, and RPBE has no dispersion, so it binds large fragments too weakly. A star marks what is adsorbed. Each fragment is alone in its cell on a clean face, where a film that grows is crowded and rough. Energies are electronic, with no zero-point energy unless they say so. The slab is Ti54Si36, with its lowest 48 atoms held, in a cell of 1.44 nm² by 25 Å, with a dipole correction. Its k-mesh is 2×2 shifted for structures and 3×3 shifted for energies, which are extrapolated from a Gaussian smearing of 0.2 eV. Each energy had a search for lower electronic states. rev-vdW-DF2's also tested for a magnet, and the other methods have spin only where it found one. Wavenumbers are with the slab held still, so by the reduced mass the stretch of a bond to one of its atoms is too low, by up to about half where that atom is much the lighter. Reactants and products are each at their lowest found, and apart, from runs that aren't among those timed here. Atoms count as bonded within 1.22 times the sum of their covalent radii plus 0.1 Å, and hollows of different stacking aren't told apart.", "search": "The learned potential PET-MAD began 18 scans and 40 guesses with the bonds half made, and refined the lowest, which it also tried at 24 other places. Another learned potential climbed from 32 copies of the lowest tops. DFT tried 4 of the lowest paths, and a lower one may exist. Moves between sites and conformers are taken to be faster than the step. One calculator jumped between all these structures, which is the likely cause of any warning on its trajectory's energy.", "known_errors": ["Against 15 barriers of small molecules on Ru, Rh, Ir and NiAl, derived from measurements (three are those of functionals that match molecular beams, one of them RPBE), the mean absolute error was 0.41 eV (46% of the mean size) in rev-vdW-DF2, 0.50 (55%) in r²SCAN+rVV10, 0.35 (39%) in optB88-vdW and 0.16 (18%) in RPBE. On average rev-vdW-DF2 put the 7 from the gas 0.56 eV (77%) too low, the 5 splittings on the surface 0.29 eV (31%) too low and the 3 recombinations 0.28 eV (22%) too high. In rev-vdW-DF2, 29 differences between them of over 0.2 eV (0.87 on average) were 58% off, and 86% had the right sign. So rev-vdW-DF2 missed our pass mark (0.2 eV and 25%, with differences under 50% off and 85% right in sign). RPBE met it. Trends between faces are barely tested. No measured case had a halogen, a precursor or a large ligand, or was on Mo or a silicide.", "A random 162 steps were searched again on PET-MAD alone, about three times as hard and from another seed. In rev-vdW-DF2 its top was over 0.1 eV lower (about 14% of a typical barrier) in 24, and that much higher in 11. Only 10 of the lower ones were converged saddles that lead to the products, and those were at most 0.5 eV lower.", "As a test of the program alone, VASP made r²SCAN+rVV10 single points on the same structures for 1099 steps of smaller fragments without spin. Its barriers differed from our DFT code's by a mean 0.004 eV (0.6% of their mean size), and by at most 0.03."], "outcome": "The top is a saddle that was converged on DFT's forces, with a negative curvature along its mode. DFT relaxations from its two sides gave the structures before and after it. Those could stop at 0.05 eV/Å, so either may be a shelf and no true minimum.", "top_above_the_reactants_eV": {"rev-vdW-DF2": 1.18, "r²SCAN+rVV10": 1.32, "optB88-vdW": 1.33, "RPBE": 1.68, "range": "0.50 eV, 36% of their mean size (0.15 eV without RPBE)"}, "reaction_energy_eV": {"rev-vdW-DF2": -0.85, "r²SCAN+rVV10": -0.86, "optB88-vdW": -0.69, "RPBE": -0.29, "range": "0.57 eV, 85% of their mean size (0.17 eV without RPBE)", "signs": "agree"}, "rates": {"about": "By transition-state theory, at kT/h over the highest in free energy of the top and the two sides, with no tunnelling, diffusion or count of equivalent paths. Where two fragments meet, a constant is per site, and is to be multiplied by both coverages. The adsorbate's atoms vibrate harmonically on a rigid slab, with imaginary modes and those under 50 cm⁻¹ raised to that, which understates the entropy of what is loosely bound.", "°C": [200, 300, 400], "forward": {"rev-vdW-DF2_zero_point_change_to_the_top_eV": -0.18, "rev-vdW-DF2_prefactor_over_the_top_at_300_°C_per_s": "1.7e+12", "log10_rate_constant_per_s": {"rev-vdW-DF2": [1.5, 3.4, 4.8], "r²SCAN+rVV10": [0.0, 2.2, 3.7], "optB88-vdW": [-0.1, 2.1, 3.7], "RPBE": [-3.9, -1.0, 1.0], "range": [5.4, 4.4, 3.8], "range_without_RPBE": [1.6, 1.3, 1.1]}}, "backward": {"rev-vdW-DF2_zero_point_change_to_the_top_eV": -0.06, "rev-vdW-DF2_prefactor_over_the_top_at_300_°C_per_s": "1.4e+13", "log10_rate_constant_per_s": {"rev-vdW-DF2": [-7.9, -4.2, -1.6], "r²SCAN+rVV10": [-9.5, -5.5, -2.7], "optB88-vdW": [-7.8, -4.1, -1.4], "RPBE": [-7.4, -3.7, -1.2], "range": [2.1, 1.8, 1.5], "range_without_RPBE": [1.7, 1.4, 1.3]}}}, "in_rev-vdW-DF2": {"apart": {"cyclo[CCCHCHCHCH]*": "C to 3 Ti; C to 1 Si and 2 Ti; C to 1 Ti", "cyclo[CCCCHCHCH]*": "C to 3 Ti; C to 1 Si and 2 Ti (×2); C to 1 Ti (×3)", "H*": "H to 3 Ti"}, "along_the_path": {"before": {"eV_against_the_top_on_the_structures_mesh": -1.05, "parting_C3–H4_Å": 1.11, "bonded": "C to 1 Si and 2 Ti; C to 3 Ti; C to 2 Ti; C to 1 Ti (×3)"}, "top": {"eV_against_the_top_on_the_structures_mesh": 0.0, "parting_C3–H4_Å": 1.73, "bonded": "C to 1 Si and 2 Ti (×2); C to 3 Ti; H to 1 Ti; C to 1 Ti (×3)"}, "after": {"eV_against_the_top_on_the_structures_mesh": -0.5, "parting_C3–H4_Å": 2.77, "bonded": "C to 1 Si and 2 Ti (×2); C to 3 Ti; H to 1 Si and 1 Ti; C to 1 Ti (×3)"}}, "at_the_top": {"bonds_to_the_slab_Å": {"C1–Si(s)": [2.08], "C1–Ti(s)": [2.19, 2.23], "C2–Ti(s)": [2.08, 2.15, 2.22], "C3–Ti(s)": [2.07, 2.33], "C3–Si(s)": [2.31], "H4–Ti(s)": [1.79], "C5–Ti(s)": [2.48], "C7–Ti(s)": [2.5], "C9–Ti(s)": [2.42]}, "own_bonds_Å": {"C1–C2": 1.43, "C2–C3": 1.44, "C3–C5": 1.42, "C5–C7": 1.41, "C1–C9": 1.44, "C7–C9": 1.41}, "bader_charge_e": -2.21, "bader_charges_e": {"C1": -0.73, "C2": -0.69, "C3": -0.46, "C5": -0.09, "C7": -0.09, "C9": -0.09}, "work_function_eV": {"clean": 4.54, "with_it": 4.34}, "d_band_centre_of_the_bonded_atoms_when_clean_eV": 0.95, "moment_of_the_cell_μB": {"clean": 2.07, "with_it": 1.91}, "largest_move_of_a_slab_atom_Å": 0.33, "wavenumbers_cm-1": "861i 159 180 216 285 335 354 448 454 527 595 603 641 754 822 900 913 951 1024 1043 1147 1234 1284 1339 1412 1427 1480 3072 3080 3097", "structure_Å": "C1 0.00 0.00 1.31; C2 0.01 -1.40 1.00; C3 1.10 -2.26 1.39; H4 0.36 -3.81 1.59; C5 2.13 -1.71 2.21; H6 3.00 -2.30 2.48; C7 2.08 -0.34 2.57; H8 2.91 0.08 3.13; C9 1.03 0.51 2.17; H10 1.08 1.57 2.42; Ti(s) -1.47 -0.57 -0.20; Ti(s) 1.80 -0.45 0.09; Si(s) -0.01 1.49 -0.14; Ti(s) 0.04 -3.26 -0.08; Si(s) 2.59 -2.96 -0.24"}}, "doubts": ["Some of these results are doubtful; see the notes after them."], "notes_on_the_results": {"doubts": ["cyclo[CCCHCHCHCH]* has no spin in r²SCAN+rVV10, which would make the slab a stronger magnet. Its energy includes rev-vdW-DF2's change with spin less the clean slab's, of -0.01 eV.", "cyclo[CCCHCHCHCH]* had the program's warning on its electronic state: unconfirmed state.", "cyclo[CCCCHCHCH]* has no spin in r²SCAN+rVV10, which would make the slab a stronger magnet. Its energy includes rev-vdW-DF2's change with spin less the clean slab's, of -0.01 eV.", "cyclo[CCCCHCHCH]* had the program's warning on its electronic state: unconfirmed state.", "H* has no spin in r²SCAN+rVV10, which would make the slab a stronger magnet. Its energy includes rev-vdW-DF2's change with spin less the clean slab's, of -0.03 eV.", "H* had the program's warning on its electronic state: changed order, unconfirmed state.", "The top has no spin in r²SCAN+rVV10, which would make the slab a stronger magnet. Its energy includes rev-vdW-DF2's change with spin less the clean slab's, of -0.01 eV.", "The top had the program's warning on its electronic state: unconfirmed state."]}, "run_times": ["a search for a fragment's poses with the learned potential PET-MAD (100 atoms): 957 s on 16 vCPUs (AMD EPYC).", "a search for a step's saddles with the learned potential PET-MAD (100 atoms): 1,712 s on 16 vCPUs (Intel Xeon).", "rev-vdW-DF2 search for a saddle and its ends in our DFT code, with the learned potential PET-MAD choosing the steps, 2 runs (100 atoms): 1,412 to 3,496 s each on 16 vCPUs (AMD EPYC).", "rev-vdW-DF2 relaxation of a slab in our DFT code (90 atoms): 360 s on 16 vCPUs (AMD EPYC).", "rev-vdW-DF2 single point on a slab in our DFT code, with a search for lower electronic states, 5 runs (90 to 100 atoms): 38 to 9,352 s each on 16 vCPUs (AMD EPYC, Intel Xeon).", "r²SCAN+rVV10 single point on a slab in our DFT code, with a search for lower electronic states, 2 runs (90 to 100 atoms): 278 to 334 s each on 16 vCPUs (AMD EPYC, Intel Xeon).", "optB88-vdW single point on a slab in our DFT code, with a search for lower electronic states, 2 runs (90 to 100 atoms): 889 to 1,305 s each on 16 vCPUs (AMD EPYC).", "RPBE single point on a slab in our DFT code, with a search for lower electronic states, 2 runs (90 to 100 atoms): 1,175 to 3,383 s each on 16 vCPUs (AMD EPYC, Intel Xeon).", "searches for saddles and their ends with a learned potential, and not DFT (100 atoms): 28 s on one shared H100.", "rev-vdW-DF2 force constants of an adsorbate by finite differences in our DFT code, 2 runs (100 atoms): 1,772 to 2,546 s each on 16 vCPUs (AMD EPYC, Intel Xeon)."]}